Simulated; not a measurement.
{"formula": "Ni5Ga2Te4", "space_group": "P-3m1", "property": "electric field gradients and quadrupole couplings", "method": {"name": "r²SCAN+rVV10", "program": "our DFT code", "known_error": "In our tests on 74 crystals, 83 quadrupole couplings of various elements lay typically 10% from the measured ones, and within 25% four times in five, though small ones can be far off."}, "notes": ["The gradients are for atoms at rest. Vzz is the tensor's principal value of largest size. A coupling is the size of eQVzz/h, for the isotope's tabulated quadrupole moment Q (Stone, IAEA, INDC(NDS)-0833, 2021). A site's number counts its element's sites in the structure's order.", "Spin–orbit coupling is left out, which can move the gradients at and beside Te. In our tests it moved some heavy elements' by next to nothing, and Bi's in Bi₂Se₃ by over half."], "caution": "Some of these results are doubtful; see the notes after them.", "structure": {"cell": {"a": 3.814, "c": 15.4}, "sites": [["Ni", "1a", 0, 0, 0], ["Ni", "2c", 0, 0, 0.1703], ["Ni", "2c", 0, 0, 0.3284], ["Ga", "2d", "1/3", "2/3", 0.254], ["Te", "2d", "1/3", "2/3", 0.593], ["Te", "2d", "1/3", "2/3", 0.9081]], "relaxed_in": "r²SCAN+rVV10", "starting_structure": "a calculated one from the Materials Project"}, "values": {"sites": {"Ni1": {"Vzz_1e21_V_per_m2": -2.55, "asymmetry": 0.0, "isotope": "61Ni", "quadrupole_coupling_size_MHz": 10.0, "highest_NQR_line_MHz": 5.0}, "Ni2": {"Vzz_1e21_V_per_m2": -3.92, "asymmetry": 0.0, "isotope": "61Ni", "quadrupole_coupling_size_MHz": 15.4, "highest_NQR_line_MHz": 7.68}, "Ni3": {"Vzz_1e21_V_per_m2": -3.23, "asymmetry": 0.0, "isotope": "61Ni", "quadrupole_coupling_size_MHz": 12.6, "highest_NQR_line_MHz": 6.32}, "Ga": {"Vzz_1e21_V_per_m2": 7.2, "asymmetry": 0.0, "Vzz_axis": "along c", "isotope": "69Ga", "quadrupole_coupling_size_MHz": 29.8, "highest_NQR_line_MHz": 14.9}, "Te1": {"Vzz_1e21_V_per_m2": -2.34, "asymmetry": 0.0}, "Te2": {"Vzz_1e21_V_per_m2": 4.89, "asymmetry": 0.0}}}, "ground_state": {"method": "r²SCAN+rVV10", "program": "our DFT code", "energy_above_hull_meV_per_atom": 74, "magnetic_order": "none"}, "notes_on_the_results": {"notes": ["By Löwdin's projections, Ga's p orbital along the axis of Vzz holds 0.68 electrons, and the two across it 0.79 each on average. These counts move charge from anions to cations, so they compare only between sites with like neighbours, and to about 0.03 electron. In our tests an imbalance of under 0.2 electron followed the gradient poorly.", "The gradient at Ni1, Ni2 and Ni3 is less sure than the known error says. In our repeats of gradients over 0.3 × 10²¹ V/m² that passed our other checks, our DFT code's and VASP's sizes differed by over a quarter at 17 of 48 sites of Ni and 12 of 44 of Ir, against 4% of all others.", "At Ni1, Ni2, Ni3, Te1 and Te2, a coarser mesh of k-points may change the gradient by up to a quarter, or by 0.04 × 10²¹ V/m² where it is small."]}, "run_times": {"this_property": ["Our DFT code, r²SCAN+rVV10 single point with electric field gradients, 2 runs (11 atoms): 15 s (676 k-points) and 41 s (1,445 k-points) on 16 vCPUs.", "Our DFT code, r²SCAN+rVV10 single point (11 atoms, 676 k-points): 12 s on 16 vCPUs (AMD EPYC).", "Together these used 18 vCPU-minutes."]}}